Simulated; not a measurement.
{"material": "amorphous Bi₅₃Hf₂₄Pb₁₄Ti₉ oxide", "family": "optical oxide films and glasses", "design": {"base": "Bi", "second": "Pb", "second_percent": 14, "third": "Hf", "third_percent": 24, "fourth": "Ti", "fourth_percent": 9}, "nominal_atomic_percent": {"Bi": 20.42, "Hf": 9.25, "O": 61.46, "Pb": 5.39, "Ti": 3.47}, "method": "One cell of this glass, which learned potentials quenched from the melt and DFT then relaxed. One cell's values scatter about the glass's. Springs kept the hot anions from pairing. So fast a quench leaves more disorder than a real glass has, and the composition may really crystallise or unmix. VASP then calculated the cells in r²SCAN+rVV10 at one k-point, without spin. A cell counts as relaxed if no force is over 0.15 eV/Å. A learned potential proposes how the ions follow a strain or a field, and directions in which it slides are pinned. That can leave one cell's modulus a fifth too high. The moduli are Voigt's averages, an upper bound. Neighbours are counted within 1.32 times the cation's usual distance to its three nearest anions, and their means are over the cations. The mean bond length averages each kind of bond's median. The formation energy is from the elements' crystals and molecules, whose runs had their own cutoff and k-meshes, with no correction. The electrons' responses are plain r²SCAN's. The spectrum is of independent electrons on a finer mesh, with the empty bands raised by HSE06's shift. Tauc's line is fitted where α is 30,000 to 200,000 per cm, and no gap is given where it ends well below the cells' lowest transitions. The index is at 633 nm, from ε∞ in a finite field, with that spectrum's dispersion.", "check_against_measurements": {"summary": "Against measurements on dense films and bulk glasses of oxides and oxynitrides, this method's mean error, and its root-mean-square error in a change, were: density 1% low and 5% (45 cases); Young's modulus 18% low and 21% (29 cases); index 1% high and 3% (34 cases); dielectric constant κ 3% low and 37% (76 cases); Tauc gap 13% low and 23% (31 cases, and 1 with no value). Over amorphous materials of all sorts, they were 1% high and 2% for 50 bond lengths, and 1% high and 13% for 53 coordination numbers. No formation energy or thermal conductivity was compared.", "properties": {"density": {"bar": "met", "least_change_taken_as_resolved": "12%"}, "Young's modulus": {"bar": "missed, with an error in a change of 21% (23% among films), against a bar of 11% and 64% for predicting no change", "least_change_taken_as_resolved": "26%"}, "refractive index": {"bar": "missed, with an error in a change of 4.1% among films, against a bar of 3.5% and 19% for predicting no change", "least_change_taken_as_resolved": "7%"}, "dielectric constant κ": {"bar": "missed, with an error in a change of 37% (45% among films), against a bar of 15% and 90% for predicting no change", "least_change_taken_as_resolved": "57%"}, "Tauc gap": {"bar": "missed, with an error in a change of 23%, against a bar of 9% and 39% for predicting no change", "least_change_taken_as_resolved": "26%"}, "mean bond length": {"bar": "missed, with an error in a change of 2.7% among films, against a bar of 2% and 22% for predicting no change", "least_change_taken_as_resolved": "4%"}, "mean coordination number": {"bar": "missed, with an error in a change of 13% (15% among films), against a bar of 10% and 69% for predicting no change", "least_change_taken_as_resolved": "17%"}}}, "atoms_in_the_cell": {"Bi": 20, "Hf": 9, "O": 60, "Pb": 6, "Ti": 3}, "density_g_per_cm3": 7.955, "youngs_modulus_gpa": 42.392, "mean_coordination": 5.105, "mean_bond_length_angstrom": 2.218, "formation_energy_ev_per_atom": -2.113, "bulk_modulus_gpa": 36.979, "shear_modulus_gpa": 16.193, "electronic_dielectric_constant": 4.826, "hse06_gap_between_levels_at_gamma_ev": 3.31, "failures": [], "structure_from_the_learned_potential": {"cubic_cell_side_angstrom": 12.021, "positions_angstrom": {"Bi": [[6.772, 1.766, 11.295], [0.202, 0.202, 9.576], [8.076, 6.484, 2.591], [1.59, 3.65, 2.676], [7.224, 10.586, 2.34], [6.914, 6.255, 5.86], [9.691, 7.195, 11.283], [1.373, 0.68, 1.409], [10.093, 1.109, 2.604], [0.091, 5.656, 8.583], [3.219, 5.892, 5.457], [3.227, 3.131, 11.3], [8.741, 0.25, 8.509], [1.6, 8.985, 10.652], [8.127, 9.64, 5.673], [11.553, 0.942, 6.01], [5.805, 3.111, 7.818], [10.553, 10.512, 0.233], [0.41, 7.797, 5.879], [3.883, 6.076, 9.251]], "Hf": [[6.154, 7.964, 0.292], [10.63, 9.27, 8.776], [5.517, 11.801, 6.063], [1.965, 10.462, 7.1], [4.671, 11.492, 0.359], [5.011, 10.356, 9.587], [4.724, 1.435, 2.651], [7.101, 7.544, 9.082], [4.656, 8.925, 6.749]], "O": [[8.522, 1.427, 10.262], [10.023, 2.145, 5.117], [10.648, 1.06, 7.993], [3.494, 5.446, 1.998], [4.375, 4.439, 4.39], [8.873, 11.483, 1.512], [3.384, 9.82, 8.453], [5.639, 2.922, 9.886], [9.016, 8.228, 9.5], [10.359, 4.811, 7.427], [9.612, 9.992, 7.249], [5.037, 7.634, 8.358], [5.77, 11.987, 10.577], [11.414, 8.5, 10.676], [5.853, 9.819, 5.265], [5.329, 0.898, 4.413], [2.826, 2.053, 2.945], [2.469, 8.381, 6.414], [10.453, 5.672, 10.16], [1.517, 0.347, 7.614], [10.699, 11.532, 3.831], [0.541, 10.272, 5.601], [4.403, 7.003, 11.544], [7.425, 6.882, 11.099], [2.094, 2.258, 9.817], [11.226, 0.41, 0.941], [0.526, 2.802, 6.283], [4.984, 7.209, 5.569], [1.755, 7.734, 0.663], [6.077, 10.04, 0.661], [0.544, 10.182, 8.682], [1.558, 3.154, 0.654], [3.832, 11.541, 2.182], [7.276, 8.181, 7.055], [7.563, 11.949, 5.929], [10.249, 11.084, 9.786], [1.029, 8.441, 3.671], [0.161, 1.991, 2.776], [3.642, 10.814, 6.016], [6.855, 5.154, 3.83], [8.082, 7.46, 4.504], [6.124, 8.931, 10.354], [5.021, 1.206, 7.387], [6.163, 6.251, 1.637], [3.675, 5.098, 7.31], [0.895, 5.744, 6.346], [3.984, 1.428, 0.291], [5.491, 3.228, 2.108], [0.659, 10.871, 11.491], [6.206, 0.466, 1.556], [3.617, 10.393, 11.123], [7.262, 5.687, 8.468], [5.809, 10.441, 7.755], [11.296, 9.474, 2.065], [4.392, 8.307, 1.826], [1.365, 11.235, 3.05], [7.818, 2.428, 7.494], [11.557, 7.628, 7.953], [2.007, 6.894, 9.4], [7.749, 8.412, 1.621]], "Pb": [[3.398, 9.743, 3.514], [11.149, 4.327, 5.454], [7.833, 2.109, 5.241], [8.921, 4.169, 9.04], [0.045, 7.418, 2.035], [2.506, 2.385, 7.537]], "Ti": [[0.066, 10.278, 3.697], [5.241, 4.835, 2.819], [3.438, 7.031, 1.046]]}}, "structure_relaxed_by_dft": {"cubic_cell_side_angstrom": 11.929, "positions_angstrom": {"Bi": [[6.672, 1.777, 11.291], [0.182, 0.291, 9.516], [8.106, 6.402, 2.568], [1.562, 3.655, 2.686], [7.185, 10.5, 2.349], [6.901, 6.171, 5.822], [9.701, 7.038, 11.203], [1.342, 0.699, 1.339], [9.985, 1.201, 2.544], [0.176, 5.571, 8.444], [3.163, 5.859, 5.395], [3.199, 3.127, 11.183], [8.601, 0.244, 8.479], [1.62, 8.936, 10.575], [8.073, 9.58, 5.645], [11.381, 0.922, 5.95], [5.727, 3.18, 7.801], [10.453, 10.463, 0.199], [0.308, 7.768, 5.755], [3.907, 6.021, 9.235]], "Hf": [[6.174, 7.893, 0.295], [10.569, 9.201, 8.736], [5.457, 11.73, 6.044], [1.905, 10.39, 7.048], [4.623, 11.375, 0.355], [4.999, 10.193, 9.522], [4.685, 1.443, 2.624], [7.092, 7.421, 9.031], [4.572, 8.858, 6.688]], "O": [[8.439, 1.449, 10.24], [9.867, 2.142, 5.007], [10.495, 1.109, 7.958], [3.48, 5.401, 2.003], [4.389, 4.379, 4.372], [8.801, 11.441, 1.482], [3.324, 9.773, 8.393], [5.458, 2.909, 9.87], [9.015, 8.048, 9.402], [10.238, 4.838, 7.295], [9.551, 9.962, 7.228], [4.996, 7.686, 8.378], [5.694, 11.862, 10.488], [11.312, 8.476, 10.666], [5.801, 9.739, 5.237], [5.344, 0.875, 4.359], [2.804, 2.044, 2.948], [2.41, 8.317, 6.348], [10.553, 5.546, 10.062], [1.435, 0.378, 7.504], [10.581, 11.485, 3.774], [0.492, 10.169, 5.545], [4.418, 6.959, 11.451], [7.422, 6.732, 11.027], [2.073, 2.175, 9.714], [11.117, 0.51, 0.842], [0.46, 2.802, 6.148], [4.959, 7.143, 5.567], [1.792, 7.738, 0.672], [6.037, 9.945, 0.671], [0.535, 10.16, 8.65], [1.514, 3.139, 0.65], [3.785, 11.471, 2.171], [7.316, 8.06, 7.034], [7.514, 11.869, 5.927], [10.141, 10.995, 9.761], [1.065, 8.33, 3.645], [0.13, 1.999, 2.787], [3.589, 10.76, 5.968], [6.889, 5.048, 3.801], [8.05, 7.41, 4.458], [6.24, 8.858, 10.297], [4.918, 1.254, 7.312], [6.161, 6.19, 1.642], [3.59, 5.062, 7.277], [0.878, 5.714, 6.157], [3.97, 1.43, 0.29], [5.489, 3.205, 2.029], [0.708, 10.843, 11.439], [6.166, 0.459, 1.508], [3.631, 10.158, 11.083], [7.086, 5.54, 8.409], [5.772, 10.363, 7.692], [11.147, 9.354, 2.076], [4.423, 8.227, 1.855], [1.303, 11.123, 2.964], [7.727, 2.416, 7.491], [11.588, 7.605, 7.918], [1.988, 6.758, 9.443], [7.786, 8.349, 1.584]], "Pb": [[3.331, 9.664, 3.508], [10.977, 4.31, 5.311], [7.676, 2.145, 5.21], [8.921, 4.059, 8.948], [0.065, 7.32, 1.99], [2.464, 2.39, 7.406]], "Ti": [[11.918, 10.205, 3.628], [5.247, 4.786, 2.802], [3.451, 6.988, 1.058]]}}, "run_times": ["melt and quench on the learned potential PET-MAD-S 1.6 (with VASP's single points, to correct its pressure), 6 runs (96 to 99 atoms): 6,926 to 16,903 s each on 4 vCPUs (AMD EPYC).", "r²SCAN+rVV10 relaxation in VASP, 6 runs (96 to 99 atoms): 633 to 4,868 s each on 16 vCPUs (AMD EPYC, Intel Xeon).", "r²SCAN response to a field in VASP, with no result, 2 runs: 12,154 to 19,365 s each on 16 vCPUs (AMD EPYC).", "r²SCAN+rVV10 elastic constants in VASP, 6 runs (96 to 99 atoms): 931 to 2,080 s each on 16 vCPUs (AMD EPYC, Intel Xeon).", "HSE06 levels in VASP, 4 runs (96 to 99 atoms): 199 to 614 s each on 16 vCPUs (AMD EPYC, Intel Xeon).", "r²SCAN optical spectrum in VASP, 4 runs (96 to 99 atoms): 620 to 1,226 s each on 16 vCPUs (AMD EPYC, Intel Xeon).", "r²SCAN response to a field in VASP, 2 runs (96 to 98 atoms): 974 to 4,680 s each on 16 vCPUs (AMD EPYC, Intel Xeon).", "r²SCAN response to a field in VASP (again, by damped steps, as the Born charges had missed their sum rule) (98 atoms): 1,230 s on 16 vCPUs (Intel Xeon).", "r²SCAN+rVV10 force constants in VASP (98 atoms): 874 s on 16 vCPUs (Intel Xeon).", "r²SCAN response to a field in VASP (again, by damped steps, as the Born charges had missed their sum rule), with no result: 4,794 s on 16 vCPUs (AMD EPYC)."]}